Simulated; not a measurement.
{"formula": "Mg3Au5", "space_group": "Cmmm", "property": "relaxed structure and formation energy", "method": {"name": "r²SCAN", "program": "dft", "known_error": "On alloys and other crystals with few anions or none in our tests, it missed measured formation enthalpies by 0.05 eV per atom and volumes by 1.5% on average. Its competing phases and elements may have used any of our builds. Put on one zero, their energies agreed within 0.13 meV per atom in nine of ten, but about one magnetic run in fifty ended in another state."}, "notes": ["A learned potential took the relaxation's first steps, and DFT finished it. No distortion of lower symmetry was looked for, except any that an order of spins or orbitals brings, so the crystal may be unstable against one.", "The values with spin–orbit coupling rest on a further run, with no atom moved. All the others leave it out.", "The hull is built from a list of measured and predicted phases of these elements, in the same method. Most of those were relaxed by a learned potential and then loosely by DFT, which in a few left the potential's cell as it was.", "In our tests the cohesive energies of 22 transition metals missed by 0.4 eV per atom on average, and a compound carries its elements' errors in proportion.", "The states at the Fermi level are averaged over about 0.1 eV.", "A label such as Mg1 counts that element's sites, in the structure's order.", "The formation energy is relative to hcp Mg and fcc Au."], "caution": "Some of these results are doubtful; see the notes after them.", "values": {"formation_energy_eV_per_atom": -0.498, "energy_above_hull_meV_per_atom": 13, "cohesive_energy_eV_per_atom": 3.28, "band_gap_eV": 0.0, "states_at_fermi_level_per_eV_per_atom": 0.25, "unenhanced_sommerfeld_coefficient_mJ_per_K2_per_mol_of_atoms": 0.6, "density_g_per_cm3": 12.62, "volume_Å3_per_atom": 17.4, "magnetic_order": "none", "formation_energy_with_spin_orbit_eV_per_atom": -0.505, "band_gap_with_spin_orbit_eV": 0.0, "states_at_fermi_level_with_spin_orbit_per_eV_per_atom": 0.26, "dimensions_of_bonding": 3, "is_polar": false, "nearest_neighbours_Å": {"Mg–Au": 2.7, "Au–Au": 2.82}, "neighbours": {"Mg1": "8 Au (4 at 2.70 and 4 at 2.82 Å) and 4 Mg at 3.25 Å [distorted cuboctahedron]", "Mg2": "10 Au (2 at 2.85, 4 at 2.86 and 4 at 2.90 Å) and 2 Mg at 3.25 Å", "Au1": "8 Au (4 at 2.82 and 4 at 3.10 Å) and 4 Mg at 2.86 Å [cuboctahedron]", "Au2": "6 Mg (2 at 2.82 and 4 at 2.90 Å) and 6 Au (2 at 2.82 and 4 at 3.06 Å) [cuboctahedron]", "Au3": "6 Mg (2 at 2.70, 2 at 2.85 and 2 at 2.86 Å) and 7 Au (4 at 3.06, 2 at 3.10 and 1 at 3.13 Å)"}, "lowest_mixture_of_other_formulas": [{"formula": "Mg2Au3", "space_group": "I4/mmm", "share_of_atoms": 0.833, "formation_energy_eV_per_atom": -0.533, "structure_is_from": "Alexandria"}, {"formula": "MgAu3", "space_group": "Cmcm", "share_of_atoms": 0.167, "formation_energy_eV_per_atom": -0.408, "structure_is_from": "the Materials Project"}], "energy_above_that_mixture_meV_per_atom": 13}, "structure": {"cell": {"a": 7.491, "b": 8.447, "c": 4.401}, "sites": [["Mg", "2a", 0, 0, 0], ["Mg", "4j", 0, 0.283, 0.5], ["Au", "2b", 0.5, 0, 0], ["Au", "4e", 0.25, 0.25, 0], ["Au", "4h", 0.2092, 0, 0.5]], "relaxed_in": "r²SCAN", "before_relaxation": {"source": "a calculated one, made by putting other elements into a structure from the Materials Project or the Crystallography Open Database and relaxing it with the learned potential PET-OMat", "space_group": "Cmmm", "cell": {"a": 7.497, "b": 8.557, "c": 4.455}, "sites": [["Mg", "2a", 0, 0, 0], ["Mg", "4j", 0, 0.2827, 0.5], ["Au", "2b", 0.5, 0, 0], ["Au", "4e", 0.25, 0.25, 0], ["Au", "4h", 0.2093, 0, 0.5]]}}, "notes_on_the_results": {"notes": ["Another structure of this formula, one built by analogy with a form of Mg₃Ag₅, in space group P4/mmm, lies 11 meV per atom below the crystal. That structure has a formation energy of −0.509 eV per atom and 17.5 Å³ per atom, and is listed with 8 atoms in its primitive cell. On its own mesh of k-points, that structure's gap is zero in r²SCAN.", "The relaxed crystal is itself among the listed phases, one from Alexandria.", "No lower state came from starting with parallel spins."]}, "run_times": {"relaxation_and_ground_state": ["The learned potential PET-MAD, first guess at the structure, which DFT may not use (8 atoms): 18 s on 4 vCPUs (Intel Xeon).", "r²SCAN single point, 5 runs (8 atoms): from 6 s (224 k-points, light settings) to 68 s (686 k-points) on 4 vCPUs, summing to 2.3 min.", "r²SCAN relaxation, 2 runs (8 atoms): 22 s (288 k-points, 6 steps) and 27 s (686 k-points, 7 steps) on 4 vCPUs.", "r²SCAN single point with band energies (8 atoms, 336 k-points, bands at 272 k-points): 21 s on 4 vCPUs (Intel Xeon 6975P-C).", "r²SCAN single point with density of states (8 atoms, 128 k-points, 1,024-point k-mesh for the density of states): 9 s on 4 vCPUs (Intel Xeon 6975P-C).", "r²SCAN+SOC single point with density of states (8 atoms, 128 k-points, 1,024-point k-mesh for the density of states): 19 s on 16 vCPUs (Intel Xeon).", "Together these used 21 vCPU-minutes."]}}